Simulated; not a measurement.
{"material": "amorphous La₀.₆Mg₀.₄O₁.₃ on GaN", "family": "amorphous insulators on GaN and silicon carbide", "design": {"channel": "GaN", "host": "La", "guest": "Mg", "share": 0.4, "nitrogen": 0}, "what": "one periodic stack of amorphous La₀.₆Mg₀.₄O₁.₃ and GaN(0001), with two interfaces", "formula": "Ga120La28Mg19H18N120O70", "method": "Quenched from the melt with the learned potential PET-MAD, and partly relaxed in r²SCAN with the channel's inner planes held. The barriers use this stack's line-up, HSE06 edges for the channel, and dielectric-dependent PBE0 edges for the vibrating glass. The channel is two mirrored halves, whose backs are capped with hydrogen and face each other across a gap.", "check_against_measurements": {"summary": "Barriers for holes were compared with 18 photoemission values from three groups, mostly of simple oxides on GaN. A change of insulator within one group's values was 0.63 eV off, against 1.03 eV for predicting no change, but among the metal oxides alone it was hardly better than predicting no change. Barriers for electrons failed the same check (1.6 eV off, no better than no change), and oxynitrides, the interface's own dipole and the other properties are unchecked.", "properties": {"barrier for holes": {"bar": "missed, with an error in a change of 0.63 eV, where 0.5 was allowed and predicting no change gives 1.03", "least_change_taken_as_resolved": "0.65 eV"}}, "failed": {"barrier for electrons": "an error in a change of 1.63 eV, against a bar of 0.50 and 1.60 for predicting no change"}}, "known_limit": "Against 12 measured cases on GaN and SiC, ten of this method's conduction edges were within about 0.8 eV, as often high as low. MgO's was about 3 eV too low, and that of an oxide of Al and Ti 1.5 eV too high. So a change in the barrier for electrons between insulators was no better than predicting none.", "caveats": ["By our own rule, a cell is partly crystallised if its cations' strongest Bragg peak is over half a perfect crystal's. Glassy ones have 0.15 to 0.4 of it, and some lie between.", "The hybrid's gaps of these glasses can miss those of real films by about 2 eV either way. Silica's is 9.9 eV against a measured 8.9 (Afanas'ev and Stesmans, 2000), and MgO's barriers on GaN are 2.3 eV for holes and 0.1 for electrons, against a measured 1.2 and 2.8 (Supardan and colleagues, 2019)."], "against_photoemission": "This very pair wasn't compared. In the check's La₂O₃ on GaN, the barrier for holes is 0.97 eV below one group's measured value. This design may miss by another amount.", "quench_ps": 13.8, "partly_crystallised": false, "strongest_bragg_peak_of_the_cations": 0.214, "barriers_ev": {"electrons": 1.474, "holes": 0.69}, "r2scan_gap_at_one_k_point_ev": 2.352, "largest_force_left_ev_angstrom": 0.163, "structure_from_learned_potential": {"lattice_angstrom": [[9.567, 5.524, 0.0], [-9.567, 5.524, 0.0], [0.0, 0.0, 47.189]], "sites_fractional": [["Ga", 0.0001, 0.5003, 0.5947], ["Ga", 0.1637, 0.8318, 0.5942], ["Ga", 0.0075, 0.0081, 0.5917], ["Ga", 0.1669, 0.3368, 0.5939], ["Ga", 0.3347, 0.6678, 0.5859], ["Ga", 0.3417, 0.1681, 0.5918], ["Ga", 0.5009, 0.504, 0.5969], ["Ga", 0.6789, 0.8371, 0.5963], ["Ga", 0.5006, 0.9957, 0.5958], ["Ga", 0.6674, 0.3371, 0.5959], ["Ga", 0.8357, 0.6642, 0.5948], ["Ga", 0.8326, 0.1733, 0.5956], ["N", 0.1674, 0.6682, 0.5803], ["N", 0.334, 0.9943, 0.5805], ["N", 0.175, 0.1738, 0.58], ["N", 0.3356, 0.5013, 0.5804], ["N", 0.5074, 0.8328, 0.5816], ["N", 0.5044, 0.3412, 0.5809], ["N", 0.6699, 0.668, 0.582], ["N", 0.8366, 0.0068, 0.5812], ["N", 0.6628, 0.1661, 0.582], ["N", 0.835, 0.4996, 0.5806], ["N", 0.9998, 0.8346, 0.5806], ["N", 0.9998, 0.3347, 0.5806], ["Ga", 0.1644, 0.6666, 0.5384], ["Ga", 0.3335, 0.9988, 0.5394], ["Ga", 0.1679, 0.1677, 0.5389], ["Ga", 0.3341, 0.4977, 0.5386], ["Ga", 0.5036, 0.8359, 0.539], ["Ga", 0.5016, 0.3353, 0.5397], ["Ga", 0.667, 0.6667, 0.5403], ["Ga", 0.8333, 0.0012, 0.5397], ["Ga", 0.6664, 0.1672, 0.5402], ["Ga", 0.8329, 0.4996, 0.5396], ["Ga", 0.9994, 0.8329, 0.5393], ["Ga", 0.9995, 0.3331, 0.5396], ["N", 0.0, 0.5, 0.526], ["N", 0.1667, 0.8333, 0.526], ["N", 0.0, 0.0, 0.526], ["N", 0.1667, 0.3333, 0.526], ["N", 0.3333, 0.6667, 0.526], ["N", 0.3333, 0.1667, 0.526], ["N", 0.5, 0.5, 0.526], ["N", 0.6667, 0.8333, 0.526], ["N", 0.5, 0.0, 0.526], ["N", 0.6667, 0.3333, 0.526], ["N", 0.8333, 0.6667, 0.526], ["N", 0.8333, 0.1667, 0.526], ["Ga", 0.0, 0.5, 0.4845], ["Ga", 0.1667, 0.8333, 0.4845], ["Ga", 0.0, 0.0, 0.4845], ["Ga", 0.1667, 0.3333, 0.4845], ["Ga", 0.3333, 0.6667, 0.4845], ["Ga", 0.3333, 0.1667, 0.4845], ["Ga", 0.5, 0.5, 0.4845], ["Ga", 0.6667, 0.8333, 0.4845], ["Ga", 0.5, 0.0, 0.4845], ["Ga", 0.6667, 0.3333, 0.4845], ["Ga", 0.8333, 0.6667, 0.4845], ["Ga", 0.8333, 0.1667, 0.4845], ["N", 0.1667, 0.6667, 0.4709], ["N", 0.3333, 1.0, 0.4709], ["N", 0.1667, 0.1667, 0.4709], ["N", 0.3333, 0.5, 0.4709], ["N", 0.5, 0.8333, 0.4709], ["N", 0.5, 0.3333, 0.4709], ["N", 0.6667, 0.6667, 0.4709], ["N", 0.8333, 1.0, 0.4709], ["N", 0.6667, 0.1667, 0.4709], ["N", 0.8333, 0.5, 0.4709], ["N", 0.0, 0.8333, 0.4709], ["N", 1.0, 0.3333, 0.4709], ["Ga", 0.1667, 0.6667, 0.4295], ["Ga", 0.3333, 1.0, 0.4295], ["Ga", 0.1667, 0.1667, 0.4295], ["Ga", 0.3333, 0.5, 0.4295], ["Ga", 0.5, 0.8333, 0.4295], ["Ga", 0.5, 0.3333, 0.4295], ["Ga", 0.6667, 0.6667, 0.4295], ["Ga", 0.8333, 1.0, 0.4295], ["Ga", 0.6667, 0.1667, 0.4295], ["Ga", 0.8333, 0.5, 0.4295], ["Ga", 0.0, 0.8333, 0.4295], ["Ga", 1.0, 0.3333, 0.4295], ["N", 0.0, 0.5, 0.4159], ["N", 0.1667, 0.8333, 0.4159], ["N", 0.0, 0.0, 0.4159], ["N", 0.1667, 0.3333, 0.4159], ["N", 0.3333, 0.6667, 0.4159], ["N", 0.3333, 0.1667, 0.4159], ["N", 0.5, 0.5, 0.4159], ["N", 0.6667, 0.8333, 0.4159], ["N", 0.5, 0.0, 0.4159], ["N", 0.6667, 0.3333, 0.4159], ["N", 0.8333, 0.6667, 0.4159], ["N", 0.8333, 0.1667, 0.4159], ["Ga", 0.0, 0.5, 0.3744], ["Ga", 0.1667, 0.8333, 0.3744], ["Ga", 0.0, 0.0, 0.3744], ["Ga", 0.1667, 0.3333, 0.3744], ["Ga", 0.3333, 0.6667, 0.3744], ["Ga", 0.3333, 0.1667, 0.3744], ["Ga", 0.5, 0.5, 0.3744], ["Ga", 0.6667, 0.8333, 0.3744], ["Ga", 0.5, 0.0, 0.3744], ["Ga", 0.6667, 0.3333, 0.3744], ["Ga", 0.8333, 0.6667, 0.3744], ["Ga", 0.8333, 0.1667, 0.3744], ["N", 0.1667, 0.6667, 0.3609], ["N", 0.3333, 1.0, 0.3609], ["N", 0.1667, 0.1667, 0.3609], ["N", 0.3333, 0.5, 0.3609], ["N", 0.5, 0.8333, 0.3609], ["N", 0.5, 0.3333, 0.3609], ["N", 0.6667, 0.6667, 0.3609], ["N", 0.8333, 1.0, 0.3609], ["N", 0.6667, 0.1667, 0.3609], ["N", 0.8333, 0.5, 0.3609], ["N", 0.0, 0.8333, 0.3609], ["N", 1.0, 0.3333, 0.3609], ["H", 0.3333, 1.0, 0.3392], ["H", 0.1667, 0.1667, 0.3392], ["H", 0.3333, 0.5, 0.3392], ["H", 0.5, 0.8333, 0.3392], ["H", 0.6667, 0.6667, 0.3392], ["H", 0.6667, 0.1667, 0.3392], ["H", 0.8333, 0.5, 0.3392], ["H", 0.0, 0.8333, 0.3392], ["H", 1.0, 0.3333, 0.3392], ["Ga", 0.0007, 0.4986, 0.0011], ["Ga", 0.165, 0.8266, 0.0011], ["Ga", 0.994, 0.988, 0.0021], ["Ga", 0.1606, 0.3232, 0.9983], ["Ga", 0.3323, 0.6592, 0.9991], ["Ga", 0.3444, 0.1666, 0.0015], ["Ga", 0.4933, 0.4972, 0.9976], ["Ga", 0.6659, 0.8307, 0.0079], ["Ga", 0.4979, 0.9962, 0.0001], ["Ga", 0.6686, 0.328, 1.0], ["Ga", 0.8245, 0.6534, 0.9985], ["Ga", 0.8296, 0.1639, 0.9987], ["N", 0.1699, 0.6635, 0.0142], ["N", 0.3311, 0.9944, 0.0145], ["N", 0.1663, 0.1583, 0.0128], ["N", 0.3269, 0.4906, 0.0128], ["N", 0.4973, 0.8277, 0.0137], ["N", 0.5055, 0.3384, 0.0132], ["N", 0.6618, 0.6612, 0.0133], ["N", 0.8322, 0.9991, 0.0138], ["N", 0.6647, 0.1606, 0.014], ["N", 0.832, 0.4954, 0.0142], ["N", 0.9933, 0.8208, 0.0135], ["N", 0.9976, 0.3272, 0.013], ["Ga", 0.1672, 0.6661, 0.0552], ["Ga", 0.3329, 0.9993, 0.0555], ["Ga", 0.1675, 0.1667, 0.0547], ["Ga", 0.3325, 0.4984, 0.0544], ["Ga", 0.4974, 0.8327, 0.0558], ["Ga", 0.5014, 0.3347, 0.0548], ["Ga", 0.6661, 0.6635, 0.0556], ["Ga", 0.8349, 0.0024, 0.0561], ["Ga", 0.6667, 0.1663, 0.055], ["Ga", 0.8333, 0.4994, 0.0551], ["Ga", 0.9992, 0.8309, 0.055], ["Ga", 0.0002, 0.3327, 0.0546], ["N", 0.0, 0.5, 0.0686], ["N", 0.1667, 0.8333, 0.0686], ["N", 0.0, 0.0, 0.0686], ["N", 0.1667, 0.3333, 0.0686], ["N", 0.3333, 0.6667, 0.0686], ["N", 0.3333, 0.1667, 0.0686], ["N", 0.5, 0.5, 0.0686], ["N", 0.6667, 0.8333, 0.0686], ["N", 0.5, 0.0, 0.0686], ["N", 0.6667, 0.3333, 0.0686], ["N", 0.8333, 0.6667, 0.0686], ["N", 0.8333, 0.1667, 0.0686], ["Ga", 0.0, 0.5, 0.1101], ["Ga", 0.1667, 0.8333, 0.1101], ["Ga", 0.0, 0.0, 0.1101], ["Ga", 0.1667, 0.3333, 0.1101], ["Ga", 0.3333, 0.6667, 0.1101], ["Ga", 0.3333, 0.1667, 0.1101], ["Ga", 0.5, 0.5, 0.1101], ["Ga", 0.6667, 0.8333, 0.1101], ["Ga", 0.5, 0.0, 0.1101], ["Ga", 0.6667, 0.3333, 0.1101], ["Ga", 0.8333, 0.6667, 0.1101], ["Ga", 0.8333, 0.1667, 0.1101], ["N", 0.1667, 0.6667, 0.1236], ["N", 0.3333, 1.0, 0.1236], ["N", 0.1667, 0.1667, 0.1236], ["N", 0.3333, 0.5, 0.1236], ["N", 0.5, 0.8333, 0.1236], ["N", 0.5, 0.3333, 0.1236], ["N", 0.6667, 0.6667, 0.1236], ["N", 0.8333, 1.0, 0.1236], ["N", 0.6667, 0.1667, 0.1236], ["N", 0.8333, 0.5, 0.1236], ["N", 0.0, 0.8333, 0.1236], ["N", 1.0, 0.3333, 0.1236], ["Ga", 0.1667, 0.6667, 0.1651], ["Ga", 0.3333, 1.0, 0.1651], ["Ga", 0.1667, 0.1667, 0.1651], ["Ga", 0.3333, 0.5, 0.1651], ["Ga", 0.5, 0.8333, 0.1651], ["Ga", 0.5, 0.3333, 0.1651], ["Ga", 0.6667, 0.6667, 0.1651], ["Ga", 0.8333, 1.0, 0.1651], ["Ga", 0.6667, 0.1667, 0.1651], ["Ga", 0.8333, 0.5, 0.1651], ["Ga", 0.0, 0.8333, 0.1651], ["Ga", 1.0, 0.3333, 0.1651], ["N", 0.0, 0.5, 0.1787], ["N", 0.1667, 0.8333, 0.1787], ["N", 0.0, 0.0, 0.1787], ["N", 0.1667, 0.3333, 0.1787], ["N", 0.3333, 0.6667, 0.1787], ["N", 0.3333, 0.1667, 0.1787], ["N", 0.5, 0.5, 0.1787], ["N", 0.6667, 0.8333, 0.1787], ["N", 0.5, 0.0, 0.1787], ["N", 0.6667, 0.3333, 0.1787], ["N", 0.8333, 0.6667, 0.1787], ["N", 0.8333, 0.1667, 0.1787], ["Ga", 0.0, 0.5, 0.2202], ["Ga", 0.1667, 0.8333, 0.2202], ["Ga", 0.0, 0.0, 0.2202], ["Ga", 0.1667, 0.3333, 0.2202], ["Ga", 0.3333, 0.6667, 0.2202], ["Ga", 0.3333, 0.1667, 0.2202], ["Ga", 0.5, 0.5, 0.2202], ["Ga", 0.6667, 0.8333, 0.2202], ["Ga", 0.5, 0.0, 0.2202], ["Ga", 0.6667, 0.3333, 0.2202], ["Ga", 0.8333, 0.6667, 0.2202], ["Ga", 0.8333, 0.1667, 0.2202], ["N", 0.1667, 0.6667, 0.2337], ["N", 0.3333, 1.0, 0.2337], ["N", 0.1667, 0.1667, 0.2337], ["N", 0.3333, 0.5, 0.2337], ["N", 0.5, 0.8333, 0.2337], ["N", 0.5, 0.3333, 0.2337], ["N", 0.6667, 0.6667, 0.2337], ["N", 0.8333, 1.0, 0.2337], ["N", 0.6667, 0.1667, 0.2337], ["N", 0.8333, 0.5, 0.2337], ["N", 0.0, 0.8333, 0.2337], ["N", 1.0, 0.3333, 0.2337], ["H", 0.3333, 1.0, 0.2553], ["H", 0.1667, 0.1667, 0.2553], ["H", 0.3333, 0.5, 0.2553], ["H", 0.5, 0.8333, 0.2553], ["H", 0.6667, 0.6667, 0.2553], ["H", 0.6667, 0.1667, 0.2553], ["H", 0.8333, 0.5, 0.2553], ["H", 0.0, 0.8333, 0.2553], ["H", 1.0, 0.3333, 0.2553], ["La", 0.6808, 0.3206, 0.8663], ["Mg", 0.9934, 0.4111, 0.8843], ["O", 0.3374, 0.6528, 0.96], ["La", 0.4268, 0.5258, 0.7273], ["O", 0.9854, 0.1265, 0.6819], ["O", 0.6849, 0.0269, 0.8763], ["O", 0.8233, 0.2637, 0.6958], ["O", 0.0619, 0.9519, 0.828], ["Mg", 0.8691, 0.0373, 0.6469], ["Mg", 0.174, 0.9046, 0.7037], ["O", 0.338, 0.0499, 0.6836], ["O", 0.8565, 0.6669, 0.6339], ["O", 0.5168, 0.3579, 0.7638], ["O", 0.0672, 0.5587, 0.7541], ["O", 0.7329, 0.7307, 0.8327], ["O", 0.0238, 0.0257, 0.6307], ["La", 0.2485, 0.4209, 0.92], ["O", 0.7084, 0.8552, 0.6354], ["O", 0.9107, 0.4822, 0.8543], ["O", 0.1333, 0.4419, 0.849], ["La", 0.0955, 0.7753, 0.7676], ["O", 0.3091, 0.304, 0.8815], ["O", 0.283, 0.0239, 0.7856], ["Mg", 0.5109, 0.6962, 0.9408], ["Mg", 0.8611, 0.3515, 0.9457], ["O", 0.8313, 0.6258, 0.7429], ["O", 0.8038, 0.3196, 0.7812], ["O", 0.6711, 0.8754, 0.9286], ["O", 0.4743, 0.5762, 0.7811], ["O", 0.3616, 0.1697, 0.9625], ["La", 0.7636, 0.0867, 0.7728], ["O", 0.3626, 0.1544, 0.6297], ["La", 0.0924, 0.2166, 0.8501], ["O", 0.9102, 0.0808, 0.7376], ["Mg", 0.4879, 0.9256, 0.7278], ["La", 0.2366, 0.2167, 0.6571], ["O", 0.4325, 0.0641, 0.8421], ["O", 0.9832, 0.9729, 0.9628], ["O", 0.2236, 0.2928, 0.7552], ["O", 0.0201, 0.5527, 0.6924], ["O", 0.9919, 0.8003, 0.6846], ["La", 0.7079, 0.5863, 0.7883], ["O", 0.1398, 0.5594, 0.909], ["O", 0.61, 0.3434, 0.6974], ["O", 0.1447, 0.2805, 0.9593], ["O", 0.9274, 0.1048, 0.8099], ["Mg", 0.2348, 0.9207, 0.8239], ["O", 0.8272, 0.1654, 0.9592], ["La", 0.011, 0.4822, 0.8083], ["O", 0.5631, 0.1165, 0.7446], ["Mg", 0.9867, 0.8547, 0.6462], ["O", 0.6839, 0.3189, 0.9614], ["O", 0.1739, 0.3511, 0.6324], ["O", 0.8109, 0.3238, 0.906], ["Mg", 0.177, 0.1256, 0.9546], ["Mg", 0.3676, 0.3776, 0.7843], ["O", 0.1471, 0.8268, 0.6339], ["O", 0.5138, 0.2077, 0.903], ["La", 0.2961, 0.0649, 0.8824], ["Mg", 0.1764, 0.6538, 0.9464], ["La", 0.9225, 0.7077, 0.854], ["O", 0.0087, 0.51, 0.9627], ["O", 0.2787, 0.2924, 0.8192], ["Mg", 0.3201, 0.9834, 0.9449], ["Mg", 0.0161, 0.6531, 0.6581], ["O", 0.4851, 0.515, 0.9582], ["O", 0.4809, 0.9581, 0.6347], ["O", 0.1174, 0.0003, 0.7315], ["O", 0.5934, 0.3964, 0.8248], ["O", 0.2716, 0.8326, 0.7278], ["O", 0.4956, 0.5243, 0.6357], ["O", 0.4773, 0.7748, 0.8452], ["O", 0.6719, 0.3501, 0.6346], ["La", 0.6251, 0.1728, 0.6658], ["O", 0.1659, 0.0149, 0.9222], ["La", 0.4648, 0.4701, 0.8522], ["Mg", 0.1057, 0.1769, 0.7208], ["O", 0.7914, 0.6319, 0.9599], ["La", 0.4144, 0.1898, 0.7266], ["La", 0.442, 0.7624, 0.7942], ["O", 0.8893, 0.8506, 0.8932], ["La", 0.2847, 0.7162, 0.8754], ["O", 0.656, 0.5058, 0.8831], ["La", 0.9052, 0.0652, 0.9265], ["La", 0.665, 0.524, 0.6637], ["La", 0.5241, 0.1842, 0.7953], ["La", 0.6636, 0.8035, 0.8793], ["O", 0.0342, 0.2557, 0.8972], ["O", 0.6181, 0.6665, 0.6965], ["O", 0.4473, 0.6218, 0.9], ["La", 0.5895, 0.4106, 0.9327], ["O", 0.8814, 0.8524, 0.7753], ["Mg", 0.1785, 0.6329, 0.7183], ["O", 0.1623, 0.8226, 0.862], ["Mg", 0.8152, 0.0918, 0.7043], ["Mg", 0.5562, 0.982, 0.8452], ["Mg", 0.8707, 0.9042, 0.815], ["La", 0.5125, 0.7592, 0.6651], ["La", 0.1084, 0.0875, 0.7816], ["O", 0.5899, 0.0052, 0.8054], ["O", 0.5737, 0.8529, 0.7538], ["La", 0.6067, 0.0682, 0.9223], ["O", 0.0177, 0.5161, 0.6327], ["O", 0.1638, 0.8148, 0.9614], ["La", 0.9701, 0.7869, 0.9333], ["O", 0.2203, 0.7439, 0.8045], ["O", 0.3625, 0.911, 0.9076], ["O", 0.2978, 0.3099, 0.7014], ["O", 0.4815, 0.983, 0.9623], ["O", 0.8301, 0.1811, 0.635], ["La", 0.0237, 0.373, 0.6655], ["Mg", 0.3232, 0.9777, 0.6457], ["La", 0.8539, 0.8304, 0.725], ["O", 0.9273, 0.6353, 0.8049], ["O", 0.3288, 0.6174, 0.7001], ["O", 0.6184, 0.9622, 0.6923], ["La", 0.8316, 0.4202, 0.7313]]}, "structure_after_r2scan": {"lattice_angstrom": [[9.567, 5.524, 0.0], [-9.567, 5.524, 0.0], [0.0, 0.0, 47.189]], "sites_fractional": [["Ga", 0.0006, 0.5038, 0.5949], ["Ga", 0.1645, 0.8347, 0.5946], ["Ga", 0.0083, 0.013, 0.5923], ["Ga", 0.1649, 0.3401, 0.5935], ["Ga", 0.3351, 0.6697, 0.5869], ["Ga", 0.3425, 0.1698, 0.5916], ["Ga", 0.4982, 0.5011, 0.5966], ["Ga", 0.6789, 0.8396, 0.5971], ["Ga", 0.5011, 0.9991, 0.5964], ["Ga", 0.6683, 0.3417, 0.5964], ["Ga", 0.8369, 0.6681, 0.5951], ["Ga", 0.8318, 0.1768, 0.596], ["N", 0.1686, 0.6712, 0.5804], ["N", 0.3345, 0.9961, 0.5805], ["N", 0.176, 0.1774, 0.58], ["N", 0.3355, 0.5035, 0.5801], ["N", 0.5077, 0.8355, 0.5821], ["N", 0.5051, 0.3419, 0.5803], ["N", 0.6684, 0.669, 0.5826], ["N", 0.8364, 0.0094, 0.5814], ["N", 0.6625, 0.1696, 0.5822], ["N", 0.8359, 0.5037, 0.5807], ["N", 0.001, 0.8389, 0.5808], ["N", 0.998, 0.3375, 0.5804], ["Ga", 0.1647, 0.667, 0.5388], ["Ga", 0.3336, 0.9989, 0.5395], ["Ga", 0.1681, 0.1682, 0.5391], ["Ga", 0.3341, 0.4984, 0.5387], ["Ga", 0.5037, 0.8362, 0.5395], ["Ga", 0.5019, 0.3355, 0.5396], ["Ga", 0.6669, 0.6669, 0.5408], ["Ga", 0.8333, 0.0016, 0.5401], ["Ga", 0.6662, 0.1677, 0.5406], ["Ga", 0.8329, 0.5, 0.5399], ["Ga", 0.9995, 0.8335, 0.5396], ["Ga", 0.9989, 0.3334, 0.5396], ["N", 0.0, 0.5, 0.526], ["N", 0.1667, 0.8333, 0.526], ["N", 0.0, 0.0, 0.526], ["N", 0.1667, 0.3333, 0.526], ["N", 0.3333, 0.6667, 0.526], ["N", 0.3333, 0.1667, 0.526], ["N", 0.5, 0.5, 0.526], ["N", 0.6667, 0.8333, 0.526], ["N", 0.5, 0.0, 0.526], ["N", 0.6667, 0.3333, 0.526], ["N", 0.8333, 0.6667, 0.526], ["N", 0.8333, 0.1667, 0.526], ["Ga", 0.0, 0.5, 0.4845], ["Ga", 0.1667, 0.8333, 0.4845], ["Ga", 0.0, 0.0, 0.4845], ["Ga", 0.1667, 0.3333, 0.4845], ["Ga", 0.3333, 0.6667, 0.4845], ["Ga", 0.3333, 0.1667, 0.4845], ["Ga", 0.5, 0.5, 0.4845], ["Ga", 0.6667, 0.8333, 0.4845], ["Ga", 0.5, 0.0, 0.4845], ["Ga", 0.6667, 0.3333, 0.4845], ["Ga", 0.8333, 0.6667, 0.4845], ["Ga", 0.8333, 0.1667, 0.4845], ["N", 0.1667, 0.6667, 0.4709], ["N", 0.3333, 1.0, 0.4709], ["N", 0.1667, 0.1667, 0.4709], ["N", 0.3333, 0.5, 0.4709], ["N", 0.5, 0.8333, 0.4709], ["N", 0.5, 0.3333, 0.4709], ["N", 0.6667, 0.6667, 0.4709], ["N", 0.8333, 1.0, 0.4709], ["N", 0.6667, 0.1667, 0.4709], ["N", 0.8333, 0.5, 0.4709], ["N", 0.0, 0.8333, 0.4709], ["N", 1.0, 0.3333, 0.4709], ["Ga", 0.1667, 0.6667, 0.4295], ["Ga", 0.3333, 1.0, 0.4295], ["Ga", 0.1667, 0.1667, 0.4295], ["Ga", 0.3333, 0.5, 0.4295], ["Ga", 0.5, 0.8333, 0.4295], ["Ga", 0.5, 0.3333, 0.4295], ["Ga", 0.6667, 0.6667, 0.4295], ["Ga", 0.8333, 1.0, 0.4295], ["Ga", 0.6667, 0.1667, 0.4295], ["Ga", 0.8333, 0.5, 0.4295], ["Ga", 0.0, 0.8333, 0.4295], ["Ga", 1.0, 0.3333, 0.4295], ["N", 0.0, 0.5, 0.4159], ["N", 0.1667, 0.8333, 0.4159], ["N", 0.0, 0.0, 0.4159], ["N", 0.1667, 0.3333, 0.4159], ["N", 0.3333, 0.6667, 0.4159], ["N", 0.3333, 0.1667, 0.4159], ["N", 0.5, 0.5, 0.4159], ["N", 0.6667, 0.8333, 0.4159], ["N", 0.5, 0.0, 0.4159], ["N", 0.6667, 0.3333, 0.4159], ["N", 0.8333, 0.6667, 0.4159], ["N", 0.8333, 0.1667, 0.4159], ["Ga", 0.0, 0.5, 0.3744], ["Ga", 0.1667, 0.8333, 0.3744], ["Ga", 0.0, 0.0, 0.3744], ["Ga", 0.1667, 0.3333, 0.3744], ["Ga", 0.3333, 0.6667, 0.3744], ["Ga", 0.3333, 0.1667, 0.3744], ["Ga", 0.5, 0.5, 0.3744], ["Ga", 0.6667, 0.8333, 0.3744], ["Ga", 0.5, 0.0, 0.3744], ["Ga", 0.6667, 0.3333, 0.3744], ["Ga", 0.8333, 0.6667, 0.3744], ["Ga", 0.8333, 0.1667, 0.3744], ["N", 0.1667, 0.6667, 0.3609], ["N", 0.3333, 1.0, 0.3609], ["N", 0.1667, 0.1667, 0.3609], ["N", 0.3333, 0.5, 0.3609], ["N", 0.5, 0.8333, 0.3609], ["N", 0.5, 0.3333, 0.3609], ["N", 0.6667, 0.6667, 0.3609], ["N", 0.8333, 1.0, 0.3609], ["N", 0.6667, 0.1667, 0.3609], ["N", 0.8333, 0.5, 0.3609], ["N", 0.0, 0.8333, 0.3609], ["N", 1.0, 0.3333, 0.3609], ["H", 0.3333, 1.0, 0.3392], ["H", 0.1667, 0.1667, 0.3392], ["H", 0.3333, 0.5, 0.3392], ["H", 0.5, 0.8333, 0.3392], ["H", 0.6667, 0.6667, 0.3392], ["H", 0.6667, 0.1667, 0.3392], ["H", 0.8333, 0.5, 0.3392], ["H", 0.0, 0.8333, 0.3392], ["H", 1.0, 0.3333, 0.3392], ["Ga", 0.0003, 0.4998, 0.0016], ["Ga", 0.1642, 0.8307, 0.0009], ["Ga", 0.9929, 0.9912, 0.0014], ["Ga", 0.1603, 0.3272, 0.9983], ["Ga", 0.3303, 0.6615, 0.999], ["Ga", 0.3421, 0.1683, 0.0016], ["Ga", 0.494, 0.5021, 0.9975], ["Ga", 0.6659, 0.8328, 0.007], ["Ga", 0.4966, 0.9982, 0.9995], ["Ga", 0.6657, 0.3307, 0.9999], ["Ga", 0.8278, 0.6584, 0.9982], ["Ga", 0.8288, 0.1678, 0.9983], ["N", 0.169, 0.6671, 0.0142], ["N", 0.3309, 0.9965, 0.0147], ["N", 0.1648, 0.1613, 0.0129], ["N", 0.3271, 0.494, 0.0129], ["N", 0.4971, 0.8297, 0.0134], ["N", 0.5035, 0.341, 0.0133], ["N", 0.664, 0.6643, 0.0132], ["N", 0.8311, 0.0021, 0.0136], ["N", 0.6632, 0.1631, 0.0138], ["N", 0.8314, 0.4978, 0.0141], ["N", 0.9936, 0.8253, 0.0136], ["N", 0.9971, 0.3287, 0.0135], ["Ga", 0.1672, 0.6668, 0.0551], ["Ga", 0.3329, 0.9995, 0.0553], ["Ga", 0.1671, 0.1669, 0.0544], ["Ga", 0.3323, 0.4987, 0.0542], ["Ga", 0.4975, 0.833, 0.0554], ["Ga", 0.5012, 0.3351, 0.0546], ["Ga", 0.6664, 0.664, 0.0552], ["Ga", 0.8347, 0.0027, 0.0557], ["Ga", 0.6665, 0.1665, 0.0547], ["Ga", 0.833, 0.4998, 0.0548], ["Ga", 0.9991, 0.8315, 0.0548], ["Ga", 0.0001, 0.3326, 0.0546], ["N", 0.0, 0.5, 0.0686], ["N", 0.1667, 0.8333, 0.0686], ["N", 0.0, 0.0, 0.0686], ["N", 0.1667, 0.3333, 0.0686], ["N", 0.3333, 0.6667, 0.0686], ["N", 0.3333, 0.1667, 0.0686], ["N", 0.5, 0.5, 0.0686], ["N", 0.6667, 0.8333, 0.0686], ["N", 0.5, 0.0, 0.0686], ["N", 0.6667, 0.3333, 0.0686], ["N", 0.8333, 0.6667, 0.0686], ["N", 0.8333, 0.1667, 0.0686], ["Ga", 0.0, 0.5, 0.1101], ["Ga", 0.1667, 0.8333, 0.1101], ["Ga", 0.0, 0.0, 0.1101], ["Ga", 0.1667, 0.3333, 0.1101], ["Ga", 0.3333, 0.6667, 0.1101], ["Ga", 0.3333, 0.1667, 0.1101], ["Ga", 0.5, 0.5, 0.1101], ["Ga", 0.6667, 0.8333, 0.1101], ["Ga", 0.5, 0.0, 0.1101], ["Ga", 0.6667, 0.3333, 0.1101], ["Ga", 0.8333, 0.6667, 0.1101], ["Ga", 0.8333, 0.1667, 0.1101], ["N", 0.1667, 0.6667, 0.1236], ["N", 0.3333, 1.0, 0.1236], ["N", 0.1667, 0.1667, 0.1236], ["N", 0.3333, 0.5, 0.1236], ["N", 0.5, 0.8333, 0.1236], ["N", 0.5, 0.3333, 0.1236], ["N", 0.6667, 0.6667, 0.1236], ["N", 0.8333, 1.0, 0.1236], ["N", 0.6667, 0.1667, 0.1236], ["N", 0.8333, 0.5, 0.1236], ["N", 0.0, 0.8333, 0.1236], ["N", 1.0, 0.3333, 0.1236], ["Ga", 0.1667, 0.6667, 0.1651], ["Ga", 0.3333, 1.0, 0.1651], ["Ga", 0.1667, 0.1667, 0.1651], ["Ga", 0.3333, 0.5, 0.1651], ["Ga", 0.5, 0.8333, 0.1651], ["Ga", 0.5, 0.3333, 0.1651], ["Ga", 0.6667, 0.6667, 0.1651], ["Ga", 0.8333, 1.0, 0.1651], ["Ga", 0.6667, 0.1667, 0.1651], ["Ga", 0.8333, 0.5, 0.1651], ["Ga", 0.0, 0.8333, 0.1651], ["Ga", 1.0, 0.3333, 0.1651], ["N", 0.0, 0.5, 0.1787], ["N", 0.1667, 0.8333, 0.1787], ["N", 0.0, 0.0, 0.1787], ["N", 0.1667, 0.3333, 0.1787], ["N", 0.3333, 0.6667, 0.1787], ["N", 0.3333, 0.1667, 0.1787], ["N", 0.5, 0.5, 0.1787], ["N", 0.6667, 0.8333, 0.1787], ["N", 0.5, 0.0, 0.1787], ["N", 0.6667, 0.3333, 0.1787], ["N", 0.8333, 0.6667, 0.1787], ["N", 0.8333, 0.1667, 0.1787], ["Ga", 0.0, 0.5, 0.2202], ["Ga", 0.1667, 0.8333, 0.2202], ["Ga", 0.0, 0.0, 0.2202], ["Ga", 0.1667, 0.3333, 0.2202], ["Ga", 0.3333, 0.6667, 0.2202], ["Ga", 0.3333, 0.1667, 0.2202], ["Ga", 0.5, 0.5, 0.2202], ["Ga", 0.6667, 0.8333, 0.2202], ["Ga", 0.5, 0.0, 0.2202], ["Ga", 0.6667, 0.3333, 0.2202], ["Ga", 0.8333, 0.6667, 0.2202], ["Ga", 0.8333, 0.1667, 0.2202], ["N", 0.1667, 0.6667, 0.2337], ["N", 0.3333, 1.0, 0.2337], ["N", 0.1667, 0.1667, 0.2337], ["N", 0.3333, 0.5, 0.2337], ["N", 0.5, 0.8333, 0.2337], ["N", 0.5, 0.3333, 0.2337], ["N", 0.6667, 0.6667, 0.2337], ["N", 0.8333, 1.0, 0.2337], ["N", 0.6667, 0.1667, 0.2337], ["N", 0.8333, 0.5, 0.2337], ["N", 0.0, 0.8333, 0.2337], ["N", 1.0, 0.3333, 0.2337], ["H", 0.3333, 1.0, 0.2553], ["H", 0.1667, 0.1667, 0.2553], ["H", 0.3333, 0.5, 0.2553], ["H", 0.5, 0.8333, 0.2553], ["H", 0.6667, 0.6667, 0.2553], ["H", 0.6667, 0.1667, 0.2553], ["H", 0.8333, 0.5, 0.2553], ["H", 0.0, 0.8333, 0.2553], ["H", 1.0, 0.3333, 0.2553], ["La", 0.6762, 0.3521, 0.8657], ["Mg", 0.9842, 0.4328, 0.885], ["O", 0.3311, 0.6573, 0.9601], ["La", 0.4324, 0.5491, 0.727], ["O", 0.9785, 0.1406, 0.6826], ["O", 0.6809, 0.0472, 0.877], ["O", 0.8182, 0.2855, 0.6966], ["O", 0.0657, 0.9893, 0.8283], ["Mg", 0.8706, 0.0487, 0.6476], ["Mg", 0.1779, 0.927, 0.7036], ["O", 0.3489, 0.0665, 0.6842], ["O", 0.8603, 0.6811, 0.6341], ["O", 0.5275, 0.3899, 0.7632], ["O", 0.0614, 0.5812, 0.755], ["O", 0.7339, 0.7644, 0.8323], ["O", 0.0269, 0.0397, 0.631], ["La", 0.24, 0.4373, 0.9195], ["O", 0.7072, 0.8608, 0.6361], ["O", 0.9088, 0.5081, 0.8546], ["O", 0.1382, 0.4736, 0.8498], ["La", 0.0959, 0.8033, 0.7676], ["O", 0.3009, 0.3258, 0.8807], ["O", 0.2848, 0.0563, 0.785], ["Mg", 0.5053, 0.7125, 0.9402], ["Mg", 0.857, 0.362, 0.9459], ["O", 0.8316, 0.654, 0.7424], ["O", 0.7986, 0.3463, 0.7822], ["O", 0.6644, 0.8909, 0.9283], ["O", 0.4721, 0.6031, 0.7806], ["O", 0.3543, 0.168, 0.9633], ["La", 0.7629, 0.1127, 0.7732], ["O", 0.3681, 0.1614, 0.6294], ["La", 0.0874, 0.2418, 0.8497], ["O", 0.9199, 0.1164, 0.7387], ["Mg", 0.4859, 0.9534, 0.7286], ["La", 0.2636, 0.2558, 0.6547], ["O", 0.4305, 0.0905, 0.8421], ["O", 0.9811, 0.9806, 0.9624], ["O", 0.2409, 0.318, 0.7531], ["O", 0.0236, 0.569, 0.6925], ["O", 0.9956, 0.8195, 0.6849], ["La", 0.7088, 0.6182, 0.7879], ["O", 0.1329, 0.5809, 0.9091], ["O", 0.6054, 0.3697, 0.6967], ["O", 0.1502, 0.2933, 0.9594], ["O", 0.927, 0.1358, 0.8097], ["Mg", 0.2324, 0.9506, 0.8239], ["O", 0.8243, 0.176, 0.9591], ["La", 0.0073, 0.5091, 0.8082], ["O", 0.5624, 0.1454, 0.7448], ["Mg", 0.9922, 0.8693, 0.6463], ["O", 0.6786, 0.3286, 0.9614], ["O", 0.1655, 0.3613, 0.6316], ["O", 0.8046, 0.3563, 0.9068], ["Mg", 0.175, 0.1348, 0.9543], ["Mg", 0.3753, 0.4043, 0.7839], ["O", 0.1504, 0.8371, 0.6342], ["O", 0.5117, 0.2361, 0.9026], ["La", 0.2945, 0.0891, 0.8821], ["Mg", 0.1707, 0.6618, 0.947], ["La", 0.9147, 0.7315, 0.8538], ["O", 0.013, 0.5074, 0.9636], ["O", 0.2752, 0.3244, 0.8183], ["Mg", 0.3152, 0.9885, 0.9443], ["Mg", 0.0176, 0.6656, 0.6583], ["O", 0.4947, 0.5346, 0.9586], ["O", 0.4808, 0.9651, 0.6353], ["O", 0.122, 0.0267, 0.7304], ["O", 0.586, 0.4266, 0.8247], ["O", 0.2691, 0.8533, 0.729], ["O", 0.4751, 0.496, 0.6353], ["O", 0.4708, 0.7947, 0.8452], ["O", 0.6745, 0.3682, 0.6346], ["La", 0.6194, 0.194, 0.6672], ["O", 0.1627, 0.0247, 0.9219], ["La", 0.451, 0.4961, 0.851], ["Mg", 0.1088, 0.2005, 0.719], ["O", 0.8059, 0.6459, 0.9595], ["La", 0.4081, 0.2141, 0.7279], ["La", 0.4404, 0.7901, 0.794], ["O", 0.8863, 0.8819, 0.8936], ["La", 0.27, 0.7294, 0.8731], ["O", 0.6657, 0.5438, 0.8834], ["La", 0.9009, 0.0741, 0.9255], ["La", 0.665, 0.5474, 0.6635], ["La", 0.5268, 0.2124, 0.7957], ["La", 0.6548, 0.8208, 0.8793], ["O", 0.0221, 0.2745, 0.8971], ["O", 0.6239, 0.695, 0.6962], ["O", 0.4391, 0.6366, 0.8999], ["La", 0.6035, 0.4396, 0.9317], ["O", 0.8861, 0.8836, 0.775], ["Mg", 0.1767, 0.6527, 0.7193], ["O", 0.1532, 0.8467, 0.8626], ["Mg", 0.8159, 0.117, 0.7055], ["Mg", 0.5506, 0.0042, 0.8461], ["Mg", 0.8741, 0.9355, 0.8148], ["La", 0.5136, 0.7917, 0.6674], ["La", 0.1084, 0.1195, 0.7807], ["O", 0.5906, 0.0319, 0.8063], ["O", 0.5773, 0.8864, 0.7544], ["La", 0.6022, 0.0885, 0.9218], ["O", 0.02, 0.5292, 0.6326], ["O", 0.1577, 0.8215, 0.9614], ["La", 0.9724, 0.7993, 0.9301], ["O", 0.2197, 0.7727, 0.8055], ["O", 0.3654, 0.9342, 0.9062], ["O", 0.2973, 0.3359, 0.6994], ["O", 0.4753, 0.9841, 0.9618], ["O", 0.8275, 0.1893, 0.6351], ["La", 0.0184, 0.3836, 0.666], ["Mg", 0.3247, 0.9876, 0.6466], ["La", 0.8591, 0.8586, 0.7242], ["O", 0.926, 0.6647, 0.8054], ["O", 0.3348, 0.6469, 0.7014], ["O", 0.6186, 0.9883, 0.6939], ["La", 0.8232, 0.4418, 0.7324]]}, "definitions": "The barrier for holes is the channel's valence edge less the insulator's, and that for electrons is the insulator's conduction edge less the channel's. By our own rule, the glass's valence edge passes over one filled level for every 20 anions, which in oxides usually puts it 0.2 to 0.7 eV under the highest, and with nitrogen can put it further. Its conduction edge passes over up to as many empty levels that are spread over fewer than ten atoms.", "run_times": ["r²SCAN and HSE06 on the channel's crystal (4 atoms): 11 s on 16 vCPUs (Intel Xeon).", "melt, quench and vibrations of the glass with PET-MAD, 6 runs (99 atoms): 1,630 to 2,164 s each on 4 vCPUs (AMD EPYC).", "r²SCAN relaxation of the glass in the DFT code, 6 runs (99 atoms): 138 to 864 s each on 16 vCPUs (AMD EPYC, Intel Xeon).", "levels of the glass in the DFT code, once with HSE06 and twice with dielectric-dependent PBE0, 6 runs (99 atoms): 284 to 482 s each on 16 vCPUs (AMD EPYC, Intel Xeon).", "melt and quench of the insulator on the channel with PET-MAD, 10 runs (285 atoms): 633 to 2,396 s each on 16 vCPUs (AMD EPYC, Intel Xeon).", "r²SCAN relaxation of the stack in the DFT code, 10 runs (375 atoms): 370 to 866 s each on 16 vCPUs (AMD EPYC, Intel Xeon)."]}